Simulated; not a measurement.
{"formula": "Cs2SrU2S7", "space_group": "I4/mmm", "property": "relaxed structure and formation energy", "method": {"name": "r²SCAN+rVV10", "program": "dft", "known_error": "On compounds of Pa to Cm in our tests, with or without rVV10, it missed over 50 measured formation enthalpies by 0.07 to 0.08 eV per atom and 147 volumes by 2.2% on average. Its competing phases and elements may have used any of our builds. Put on one zero, their energies agreed within 0.13 meV per atom in nine of ten, but about one magnetic run in fifty ended in another state."}, "notes": ["A learned potential took the relaxation's first steps, and DFT finished it. No distortion of lower symmetry was looked for, except any that an order of spins or orbitals brings, so the crystal may be unstable against one.", "The values with spin–orbit coupling rest on a further run, with no atom moved and the spins started along c. All the others leave it out. With Pa to Cm we haven't tested the coupling's effect on the formation energy against measurement, and it can differ much between functionals and between programs.", "The hull is built from a list of measured and predicted phases of these elements, in the same method. Most of those were relaxed by a learned potential and then loosely by DFT, which in a few left the potential's cell as it was.", "In our tests the cohesive energies of Th to Cm missed by up to 1 eV per atom.", "A label such as S1 counts that element's sites, in the structure's order.", "The formation energy is relative to bcc Cs, fcc Sr (ferromagnetic in r²SCAN+rVV10, unlike the real metal; the moments lower that metal by about 8 meV per Sr atom), α-U and orthorhombic S₈.", "Our list of phases has no other structure of this formula, so none was compared.", "A partly filled 5f shell has several states in r²SCAN, and a calculation can end in one that is up to 0.1 eV per atom above the lowest, with another gap and another ranking of the magnetic orders.", "The moments on uranium are the spins alone, without the orbital moment, which opposes the spin and is usually as large or larger. The real moments on uranium, and their order, may be quite different, or they may vanish.", "Uranium has no stable isotope, so this crystal is radioactive.", "Its gap is called direct or indirect in the zone of the magnetic cell, which is twice as large as the crystal's primitive cell and folds its bands. r²SCAN puts the filled 5f levels of uranium too high and the empty ones too low, so the real gap may be much wider than r²SCAN's.", "With spin–orbit coupling a gap in r²SCAN+rVV10 is usually too narrow, so it needn't be nearer the real one than the gap without.", "r²SCAN+rVV10 can choose the wrong magnetic order, or give one to a crystal that really has none."], "caution": "Some of these results are doubtful; see the notes after them.", "structure": {"cell": {"a": 5.208, "c": 27.178}, "sites": [["Cs", "4e", 0, 0, 0.185], ["Sr", "2a", 0, 0, 0], ["U", "4e", 0, 0, 0.4055], ["S", "2b", 0, 0, 0.5], ["S", "4e", 0, 0, 0.315], ["S", "8g", 0, 0.5, 0.0826]], "relaxed_in": "r²SCAN+rVV10", "before_relaxation": {"source": "a calculated one from the Alexandria database", "space_group": "I4/mmm", "cell": {"a": 5.239, "c": 27.706}, "sites": [["Cs", "4e", 0, 0, 0.1857], ["Sr", "2a", 0, 0, 0], ["U", "4e", 0, 0, 0.4069], ["S", "2b", 0, 0, 0.5], ["S", "4e", 0, 0, 0.3176], ["S", "8g", 0, 0.5, 0.0818]]}}, "values": {"formation_energy_eV_per_atom": -1.737, "energy_above_hull_meV_per_atom": 39, "cohesive_energy_eV_per_atom": 4.82, "band_gap_eV": 1.17, "gap_is_direct": false, "least_direct_gap_eV": 1.19, "density_g_per_cm3": 4.75, "volume_Å3_per_atom": 30.72, "magnetic_order": "antiferromagnetic", "kind_of_order_is_decided_in_this_method": false, "net_moment_μB_per_formula_unit": 0.0, "formation_energy_with_spin_orbit_eV_per_atom": -1.751, "band_gap_with_spin_orbit_eV": 0.85, "dimensions_of_bonding": 3, "is_polar": false, "nearest_neighbours_Å": {"U–S": 2.46, "Sr–S": 3.44, "Cs–S": 3.53}, "neighbours": {"Cs": "9 S (1 at 3.53, 4 at 3.68 and 4 at 3.81 Å)", "Sr": "12 S (8 at 3.44 and 4 at 3.68 Å) [SrS₁₂ cuboctahedron]", "U": "6 S (1 at 2.46, 1 at 2.57 and 4 at 2.62 Å) [US₆ octahedron, angles 83 to 97°]", "S1": "2 U at 2.57 Å (180° apart) and 4 Sr at 3.68 Å", "S2": "1 U at 2.46 Å and 5 Cs (1 at 3.53 and 4 at 3.68 Å)", "S3": "2 U at 2.62 Å (166° apart), 2 Sr at 3.44 Å and 2 Cs at 3.81 Å"}, "lowest_mixture_of_other_formulas": [{"formula": "Cs4U3S10", "space_group": "I4/mmm", "share_of_atoms": 0.708, "formation_energy_eV_per_atom": -1.594, "structure_is_from": "Alexandria"}, {"formula": "SrU2S5", "space_group": "P2_1/c", "share_of_atoms": 0.167, "formation_energy_eV_per_atom": -2.016, "structure_is_from": "the Materials Project"}, {"formula": "SrS", "space_group": "Fm-3m", "share_of_atoms": 0.125, "formation_energy_eV_per_atom": -2.489, "structure_is_from": "the Materials Project"}], "energy_above_that_mixture_meV_per_atom": 39}, "notes_on_the_results": {"notes": ["Through its 12 S, Sr shares faces with 4 Sr and 8 U, and corners with 4 Sr. Through its 6 S, U shares faces with 4 Sr, and corners with 5 U (U–S–U 166 to 180°). That count leaves out Cs.", "Its orders lie further apart than couplings of spins could put them, mostly by their fillings of the 5f orbitals, so the order is in doubt."]}, "run_times": {"relaxation_and_ground_state": ["The learned potential PET-OMat, first guess at the structure, which DFT may not use (12 atoms): 7 s on 4 vCPUs (Intel Xeon).", "r²SCAN+rVV10 single point, 6 runs (12 atoms): from 48 s (64 k-points, light settings) to 2.8 min (100 k-points, spin-polarised) on 4 vCPUs (Intel Xeon), summing to 9.0 min.", "r²SCAN+rVV10 single point, 3 runs (spin-polarised): from 23 s to 41 s (both of those: 12 atoms, 200 k-points) on 16 vCPUs, summing to 1.8 min.", "r²SCAN+rVV10 relaxation, 3 runs (spin-polarised): from 2.0 min (24 atoms, 15 k-points, 5 steps) to 2.4 min (12 atoms, 100 k-points, 6 steps) on 16 vCPUs (Intel Xeon), summing to 6.6 min.", "r²SCAN+rVV10 single point (12 atoms, 64 k-points, spin-polarised, light settings): 42 s on 4 vCPUs (Intel Xeon).", "r²SCAN+rVV10 single point, 6 runs (24 atoms, spin-polarised): from 7 s (32 k-points, light settings) to 31 s (75 k-points) on 16 vCPUs, summing to 1.7 min.", "r²SCAN+rVV10 single point with band energies, 4 runs (24 atoms, spin-polarised): from 22 s (15 k-points, bands at 13 k-points) to 57 s (75 k-points, bands at 27 k-points) on 16 vCPUs (Intel Xeon), summing to 2.6 min.", "r²SCAN+rVV10+SOC single point with band energies, 2 runs (24 atoms, 15 k-points): 36 s (with a search for the band edges over many further k-points) and 68 s (bands at 13 k-points) on 16 vCPUs (Intel Xeon).", "Together these used 4.5 vCPU-hours."]}}